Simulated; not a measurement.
{"formula": "BiGaTe", "space_group": "Cm", "property": "orbital make-up of the electronic states", "method": {"name": "r²SCAN+rVV10, with Löwdin's projections of the states", "program": "our DFT code", "known_error": "In our tests on 61 crystals, our DFT code and VASP agreed within 0.05 eV on a centre and 1 point on a share nine times in ten, but another choice of orbitals often changes a share by 10 to 60% of itself, and typically moves a centre by 0.1 eV, or by 0.3 for an early metal's d and 0.7 for a metal's p."}, "notes": ["Our DFT code projects the states on free atoms' orbitals, made orthogonal by Löwdin's method, and our own script averages over energy, so counts and shares are approximate.", "A shell's centre is the mean energy of the middle 80% of its filled states, over all its element's atoms, and its marks are the means around their 10% and 90% points. Its count includes its share of the bonds, so a formally empty shell has one too.", "Energies are from the valence-band top, and states are counted down to −17 eV. A shell may have gaps between its marks, so its centre is a mean and needn't be a level. Weight in a distant band can pull a mark far out, and the centre too.", "The shares of the highest filled and the lowest empty state are means over any states that are degenerate with them. Those within 0.3 eV can differ, since a flatter band nearby can outweigh that state.", "The rest of the states lies in shells that aren't named, such as most elements' outer s, or in no orbital, as between the atoms.", "These states are calculated without spin–orbit coupling, which would split Bi 6p and Te 5p, and could mix or swap the make-up of the band edges.", "The remaining notes are on the crystal's structure and ground state.", "The ground state's two gaps alone don't show whether spin–orbit coupling has inverted the bands.", "Without spin–orbit coupling, the gap in r²SCAN+rVV10 of a compound of Pb, Bi or Po can be far wider than the real one, as it is in PbTe and Bi₂Te₃.", "With spin–orbit coupling a gap in r²SCAN+rVV10 is usually too narrow, unless the bands are inverted, so it needn't be nearer the real one than the gap without."], "values": {"filled_shells": {"Bi 6s": {"electrons_per_atom": 1.8, "centre_eV": -10.2, "lower_mark_eV": -12.0, "upper_mark_eV": -5.9}, "Bi 6p": {"electrons_per_atom": 3.1, "centre_eV": -1.83, "lower_mark_eV": -5.5, "upper_mark_eV": -0.5}, "Ga 4s": {"electrons_per_atom": 1.2, "centre_eV": -6.29, "lower_mark_eV": -11.5, "upper_mark_eV": -2.6}, "Ga 4p": {"electrons_per_atom": 1.9, "centre_eV": null, "lower_mark_eV": null, "upper_mark_eV": -1.1}, "Te 5s": {"electrons_per_atom": 1.7, "centre_eV": -11.0, "lower_mark_eV": -12.2, "upper_mark_eV": -6.3}, "Te 5p": {"electrons_per_atom": 4.2, "centre_eV": -2.59, "lower_mark_eV": -5.9, "upper_mark_eV": -0.9}}, "shares_within_0.3_eV_of_the_valence_band_top_percent": {"Bi 6p": 57, "Te 5p": 29, "Ga 4p": 7, "Ga 4s": 3, "Bi 6s": 1, "Te 5s": 1, "the rest": 2}, "shares_within_0.3_eV_of_the_conduction_band_bottom_percent": {"Bi 6p": 63, "Ga 4p": 14, "Te 5p": 9, "Ga 4s": 4, "Bi 6s": 4, "Te 5s": 1, "the rest": 5}, "shares_of_the_highest_filled_state_percent": {"Te 5p": 47, "Bi 6p": 32, "Ga 4p": 10, "Ga 4s": 6, "Bi 6s": 2, "Te 5s": 1, "the rest": 2}, "shares_of_the_lowest_empty_state_percent": {"Bi 6p": 52, "Ga 4p": 19, "Bi 6s": 9, "Ga 4s": 8, "Te 5p": 7, "Te 5s": 2, "the rest": 3}}, "structure": {"cell": {"a": 16.307, "b": 4.151, "c": 6.856, "beta": 115.49}, "sites": [["Bi", "2a", 0, 0, 0], ["Bi", "2a", 0.4931, 0, 0.678], ["Ga", "2a", 0.1836, 0, 0.2512], ["Ga", "2a", 0.674, 0, 0.7872], ["Te", "2a", 0.2502, 0, 0.6809], ["Te", "2a", 0.7798, 0, 0.2101]], "relaxed_in": "r²SCAN+rVV10", "starting_structure": "a calculated one from the Alexandria database"}, "ground_state": {"method": "r²SCAN+rVV10", "program": "our DFT code", "energy_above_hull_meV_per_atom": 52, "magnetic_order": "none"}, "notes_on_the_results": {"notes": ["Part of Ga 4p lies far down, among the s bands, which pull its lower mark down to −11.4 eV, and can pull its centre too, which comes out at −4.24 eV, so neither is given as a value."]}, "run_times": {"this_property": ["Our DFT code, r²SCAN+rVV10 single point with density of states (6 atoms, 196 k-points, 1,764-point k-mesh for the density of states): 35 s on 16 vCPUs (AMD EPYC)."]}}